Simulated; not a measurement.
{"material": "β-Al₁.₂₅In₀.₂₅Ga₀.₅O₃/β-Ga₂O₃ on β-Al₀.₅Ga₁.₅O₃(−201)", "family": "junctions of β-Ga₂O₃'s alloys", "design": {"substrate": "beta-Al0.5Ga1.5O3", "face": "-201", "first": "beta-Al1.25In0.25Ga0.5O3", "second": "beta-Ga2O3"}, "junction": "β-Al₁.₂₅In₀.₂₅Ga₀.₅O₃/β-Ga₂O₃ on β-Al₀.₅Ga₁.₅O₃(−201)", "structure": "β-gallia", "substrate": "β-Al₀.₅Ga₁.₅O₃", "face": "(−201)", "method": {"program": "dft", "version": "0.2.0 for most permittivities and relaxations of superlattices", "settings": "PAW at 520 eV. Each layer is relaxed in r²SCAN as a strained bulk crystal. Its band edges are those of a dielectric-dependent hybrid, which is PBE0 with its share of exact exchange set once to the inverse of the layer's electronic permittivity in r²SCAN. r²SCAN adds the shifts from a finer k-mesh and from spin–orbit coupling. The potentials at the atoms of an r²SCAN superlattice line up the two layers, whose middles are held while the interfaces relax, and the barriers are the mean of its two interfaces'."}, "check_against_measurements": {"summary": "The barrier for electrons was compared with 10 measured junctions of β-(Al,Ga)₂O₃ on β-Ga₂O₃ (Bhuiyan et al., 2020, 2021 and 2023; Wakabayashi et al., 2018), each a valence offset from photoemission plus measured gaps, with up to 52% Al, which was rounded to eighths. Its mean error was 0.07 eV in a value and 0.12 eV in a change between two junctions, but nine of the ten come from one laboratory and are uncertain by 0.15 to 0.2 eV, and four are on (100), which isn't offered here since its calculated value depends by up to 0.2 eV on where the alloy's cell is cut. The barrier for holes, on which the type of alignment rests, failed its check, and the face's effect, alloys with In or more Al, other substrates and the gaps are unchecked.", "properties": {"barrier for electrons": {"bar": "met", "least_change_taken_as_resolved": "0.2 eV"}}, "failed": {"barrier for holes": "an error in a change of 0.133 eV, against a bar of 0.06 and 0.125 for predicting no change"}}, "warnings": "An alloy is one small ordered cell, the interfaces are undoped, and the atoms don't vibrate. Whether a layer could be grown, or would relax its strain, separate or take another structure, is untested.", "definitions": "The barrier for electrons is the second layer's conduction edge less the first's, and that for holes is the first's valence edge less the second's. Of the four methods, the last is the result, and the only one that the check against measurements speaks of. The substrate only sets the lattice in the plane. Strain is positive under tension, against a lattice that in an alloy is interpolated linearly between calculated ones.", "barriers_from_the_first_layer_into_the_second_eV": {"r²SCAN": {"electrons": -0.715, "holes": 0.17}, "HSE06": {"electrons": -0.632, "holes": 0.152}, "dielectric-dependent hybrid": {"electrons": -0.762, "holes": -0.095}, "that hybrid with spin–orbit coupling": {"electrons": -0.762, "holes": -0.094}}, "calculated_alignment": "between straddling and staggered, as one barrier is under 0.1 eV", "layers": [{"material": "β-Al₁.₂₅In₀.₂₅Ga₀.₅O₃", "is_an_ordered_model_of_an_alloy": true, "strains_along_the_cell_vectors_in_the_plane_percent": [-0.36, 0.07], "principal_strains_in_the_plane_percent": [-0.36, 0.07], "strain_along_the_growth_percent": 0.18, "mean_bonds_A": {"In–O": 2.125, "Al–O": 1.949, "Al–O in tetrahedra": 1.782, "Ga–O in tetrahedra": 1.836}, "electronic_permittivity_r2scan": 3.31, "share_of_exact_exchange": 0.302, "orbitals_of_the_edges_r2scan": {"valence": {"O 2p": 0.978, "Al 3p": 0.013}, "conduction": {"O 2s": 0.278, "O 2p": 0.115, "In 5s": 0.177, "In 5p": 0.007, "Al 3s": 0.153, "Al 3p": 0.015, "Ga 4s": 0.251}}, "gap_eV": {"r²SCAN": 3.648, "HSE06": 4.747, "dielectric-dependent hybrid": 6.019, "that hybrid with spin–orbit coupling": 6.019}, "structure_before_relaxing_A": {"symbols": ["O", "O", "O", "O", "O", "O", "O", "O", "O", "O", "O", "O", "In", "Al", "Al", "Al", "Al", "Ga", "Al", "Ga"], "cell": [[14.598322, 0.0, 0.0], [0.0, 3.007, 0.0], [3.395064, 0.0, 4.638305]], "positions": [[3.262239, 0.0, 1.006512], [10.561399, 1.5035, 1.006512], [12.936513, 0.0, 1.020427], [5.637352, 1.5035, 1.020427], [8.14046, 0.0, 1.229151], [15.439621, 1.5035, 1.229151], [9.852926, 0.0, 3.409154], [2.553765, 1.5035, 3.409154], [5.056873, 0.0, 3.617878], [12.356034, 1.5035, 3.617878], [14.731147, 0.0, 3.631793], [7.431986, 1.5035, 3.631793], [4.9838, 0.0, 0.02783], [12.282961, 1.5035, 0.02783], [13.009586, 0.0, 4.610476], [5.710425, 1.5035, 4.610476], [14.591572, 0.0, 1.785748], [7.292412, 1.5035, 1.785748], [3.401813, 0.0, 2.852558], [10.700974, 1.5035, 2.852558]]}, "structure_after_relaxing_A": {"symbols": ["O", "O", "O", "O", "O", "O", "O", "O", "O", "O", "O", "O", "In", "Al", "Al", "Al", "Al", "Ga", "Al", "Ga"], "cell": [[14.598322, 0.0, 0.0], [0.0, 3.007, 0.0], [3.418275, 0.0, 4.642347]], "positions": [[3.052923, 0.0, 1.097907], [10.670396, 1.5035, 0.91821], [12.971611, 0.0, 0.954772], [5.707795, 1.5035, 1.209702], [8.310989, 0.0, 1.186205], [15.317678, 1.5035, 1.267483], [10.039791, 0.0, 3.33945], [2.536642, 1.5035, 3.409501], [4.861542, 0.0, 3.746291], [12.510607, 1.5035, 3.646498], [14.779745, 0.0, 3.588856], [7.238174, 1.5035, 3.612315], [4.954899, 0.0, 0.014586], [12.32049, 1.5035, -0.040639], [13.159074, 0.0, 4.600628], [5.53927, 1.5035, 4.671186], [14.548556, 0.0, 1.785297], [7.420073, 1.5035, 1.762344], [3.310355, 0.0, 2.887963], [10.91536, 1.5035, 2.764919]]}}, {"material": "β-Ga₂O₃", "is_an_ordered_model_of_an_alloy": false, "strains_along_the_cell_vectors_in_the_plane_percent": [-0.94, -1.05], "principal_strains_in_the_plane_percent": [-1.05, -0.94], "strain_along_the_growth_percent": 0.78, "mean_bonds_A": {"Ga–O": 1.989, "Ga–O in tetrahedra": 1.839}, "electronic_permittivity_r2scan": 3.75, "share_of_exact_exchange": 0.266, "orbitals_of_the_edges_r2scan": {"valence": {"O 2p": 0.987, "Ga 3d": 0.007}, "conduction": {"O 2s": 0.321, "O 2p": 0.009, "Ga 4s": 0.655, "Ga 4p": 0.015}}, "gap_eV": {"r²SCAN": 3.104, "HSE06": 4.267, "dielectric-dependent hybrid": 5.163, "that hybrid with spin–orbit coupling": 5.163}, "structure_before_relaxing_A": {"symbols": ["O", "O", "O", "O", "O", "O", "O", "O", "O", "O", "O", "O", "Ga", "Ga", "Ga", "Ga", "Ga", "Ga", "Ga", "Ga"], "cell": [[14.598322, 0.0, 0.0], [0.0, 3.007, 0.0], [3.447268, 0.0, 4.718969]], "positions": [[3.273567, 0.0, 1.024016], [10.572728, 1.5035, 1.024016], [12.947998, 0.0, 1.038173], [5.648837, 1.5035, 1.038173], [8.154294, 0.0, 1.250527], [15.453455, 1.5035, 1.250527], [9.891296, 0.0, 3.468442], [2.592135, 1.5035, 3.468442], [5.097592, 0.0, 3.680796], [12.396753, 1.5035, 3.680796], [14.772023, 0.0, 3.694953], [7.472862, 1.5035, 3.694953], [4.984113, 0.0, 0.028314], [12.283274, 1.5035, 0.028314], [13.061476, 0.0, 4.690655], [5.762315, 1.5035, 4.690655], [14.611671, 0.0, 1.816803], [7.31251, 1.5035, 1.816803], [3.433919, 0.0, 2.902166], [10.73308, 1.5035, 2.902166]]}, "structure_after_relaxing_A": {"symbols": ["O", "O", "O", "O", "O", "O", "O", "O", "O", "O", "O", "O", "Ga", "Ga", "Ga", "Ga", "Ga", "Ga", "Ga", "Ga"], "cell": [[14.598322, 0.0, 0.0], [0.0, 3.007, 0.0], [3.398147, 0.0, 4.727238]], "positions": [[3.260179, 0.0, 1.021296], [10.55934, 1.5035, 1.021296], [12.935562, -0.0, 1.048458], [5.636401, 1.5035, 1.048458], [8.139055, -0.0, 1.249343], [15.438216, 1.5035, 1.249343], [9.857414, 0.0, 3.477895], [2.558253, 1.5035, 3.477895], [5.060907, 0.0, 3.67878], [12.360068, 1.5035, 3.67878], [14.73629, 0.0, 3.705942], [7.437129, 1.5035, 3.705942], [4.998189, 0.0, 0.011187], [12.29735, 1.5035, 0.011187], [12.99828, 0.0, 4.716051], [5.699119, 1.5035, 4.716051], [14.580977, 0.0, 1.84871], [7.281816, 1.5035, 1.84871], [3.415491, -0.0, 2.878528], [10.714652, 1.5035, 2.878528]]}}], "superlattice": {"thicknesses_A": {"β-Al₁.₂₅In₀.₂₅Ga₀.₅O₃": 13.9, "β-Ga₂O₃": 14.2}, "atoms_held": [1, 4, 7, 10, 13, 16, 19, 22, 25, 28, 31, 34, 37, 40, 43, 46, 49, 52, 55, 58, 61, 64, 67, 70, 73, 76, 79, 82, 85, 88, 91, 94, 97, 100, 103, 106, 109, 112, 115, 118], "structure_before_relaxing_A": {"symbols": ["O", "O", "O", "O", "O", "O", "O", "O", "O", "O", "O", "O", "O", "O", "O", "O", "O", "O", "O", "O", "O", "O", "O", "O", "O", "O", "O", "O", "O", "O", "O", "O", "O", "O", "O", "O", "In", "In", "In", "Al", "Al", "Al", "Al", "Al", "Al", "Al", "Al", "Al", "Al", "Al", "Al", "Ga", "Ga", "Ga", "Al", "Al", "Al", "Ga", "Ga", "Ga", "O", "O", "O", "O", "O", "O", "O", "O", "O", "O", "O", "O", "O", "O", "O", "O", "O", "O", "O", "O", "O", "O", "O", "O", "O", "O", "O", "O", "O", "O", "O", "O", "O", "O", "O", "O", "Ga", "Ga", "Ga", "Ga", "Ga", "Ga", "Ga", "Ga", "Ga", "Ga", "Ga", "Ga", "Ga", "Ga", "Ga", "Ga", "Ga", "Ga", "Ga", "Ga", "Ga", "Ga", "Ga", "Ga"], "cell": [[14.598322, 0.0, 0.0], [0.0, 3.007, 0.0], [5.850944, 0.0, 28.108755]], "positions": [[3.052923, 0.0, 1.097907], [6.471198, 0.0, 5.740254], [9.889473, 0.0, 10.382601], [10.670396, 1.5035, 0.91821], [14.088671, 1.5035, 5.560557], [2.908624, 1.5035, 10.202904], [12.971611, 0.0, 0.954772], [1.791564, 0.0, 5.597119], [5.209839, 0.0, 10.239466], [5.707795, 1.5035, 1.209702], [9.12607, 1.5035, 5.852049], [12.544345, 1.5035, 10.494396], [8.310989, 0.0, 1.186205], [11.729264, 0.0, 5.828552], [15.147539, 0.0, 10.470899], [0.719356, 1.5035, 1.267483], [4.137631, 1.5035, 5.90983], [7.555906, 1.5035, 10.552177], [10.039791, 0.0, 3.33945], [13.458066, 0.0, 7.981797], [16.876341, 0.0, 12.624144], [2.536642, 1.5035, 3.409501], [5.954917, 1.5035, 8.051848], [9.373192, 1.5035, 12.694195], [4.861542, 0.0, 3.746291], [8.279817, 0.0, 8.388638], [11.698092, 0.0, 13.030985], [12.510607, 1.5035, 3.646498], [15.928882, 1.5035, 8.288845], [4.748835, 1.5035, 12.931192], [14.779745, 0.0, 3.588856], [3.599698, 0.0, 8.231203], [7.017973, 0.0, 12.87355], [7.238174, 1.5035, 3.612315], [10.656449, 1.5035, 8.254662], [14.074724, 1.5035, 12.897009], [4.954899, 0.0, 0.014586], [8.373174, 0.0, 4.656933], [11.791449, 0.0, 9.29928], [18.171434, 1.5035, 28.068116], [1.140443, 1.5035, 4.601708], [4.558718, 1.5035, 9.244055], [13.159074, 0.0, 4.600628], [1.979027, 0.0, 9.242975], [5.397302, 0.0, 13.885322], [5.53927, 1.5035, 4.671186], [8.957545, 1.5035, 9.313533], [12.37582, 1.5035, 13.95588], [14.548556, 0.0, 1.785297], [3.368509, 0.0, 6.427644], [6.786784, 0.0, 11.069991], [7.420073, 1.5035, 1.762344], [10.838348, 1.5035, 6.404691], [14.256623, 1.5035, 11.047038], [3.310355, 0.0, 2.887963], [6.72863, 0.0, 7.53031], [10.146905, 0.0, 12.172657], [10.91536, 1.5035, 2.764919], [14.333635, 1.5035, 7.407266], [3.153588, 1.5035, 12.049613], [13.515004, 0.0, 14.948337], [16.913151, 0.0, 19.675575], [5.712976, 0.0, 24.402813], [6.215843, 1.5035, 14.948337], [9.61399, 1.5035, 19.675575], [13.012137, 1.5035, 24.402813], [8.592065, 0.0, 14.975499], [11.990212, 0.0, 19.702737], [15.388359, 0.0, 24.429975], [15.891226, 1.5035, 14.975499], [4.691051, 1.5035, 19.702737], [8.089198, 1.5035, 24.429975], [3.795558, 0.0, 15.176384], [7.193705, 0.0, 19.903622], [10.591852, 0.0, 24.63086], [11.094719, 1.5035, 15.176384], [14.492866, 1.5035, 19.903622], [17.891013, 1.5035, 24.63086], [5.513917, 0.0, 17.404936], [8.912064, 0.0, 22.132174], [12.310211, 0.0, 26.859412], [12.813078, 1.5035, 17.404936], [16.211225, 1.5035, 22.132174], [19.609372, 1.5035, 26.859412], [15.315732, 0.0, 17.605821], [18.713879, 0.0, 22.333059], [7.513704, 0.0, 27.060297], [8.016571, 1.5035, 17.605821], [11.414718, 1.5035, 22.333059], [14.812865, 1.5035, 27.060297], [10.392793, 0.0, 17.632983], [13.79094, 0.0, 22.360221], [17.189087, 0.0, 27.087459], [17.691954, 1.5035, 17.632983], [6.491779, 1.5035, 22.360221], [9.889926, 1.5035, 27.087459], [15.253014, 0.0, 13.938228], [4.052839, 0.0, 18.665466], [7.450986, 0.0, 23.392704], [7.953853, 1.5035, 13.938228], [11.352, 1.5035, 18.665466], [14.750147, 1.5035, 23.392704], [8.654783, 0.0, 18.643092], [12.05293, 0.0, 23.37033], [15.451077, 0.0, 28.097568], [15.953944, 1.5035, 18.643092], [19.352091, 1.5035, 23.37033], [8.151916, 1.5035, 28.097568], [10.23748, 0.0, 15.775751], [13.635627, 0.0, 20.502989], [17.033774, 0.0, 25.230227], [17.536641, 1.5035, 15.775751], [6.336466, 1.5035, 20.502989], [9.734613, 1.5035, 25.230227], [13.670316, 0.0, 16.805569], [17.068463, 0.0, 21.532807], [5.868288, 0.0, 26.260045], [6.371155, 1.5035, 16.805569], [9.769302, 1.5035, 21.532807], [13.167449, 1.5035, 26.260045]]}, "structure_after_relaxing_A": {"symbols": ["O", "O", "O", "O", "O", "O", "O", "O", "O", "O", "O", "O", "O", "O", "O", "O", "O", "O", "O", "O", "O", "O", "O", "O", "O", "O", "O", "O", "O", "O", "O", "O", "O", "O", "O", "O", "In", "In", "In", "Al", "Al", "Al", "Al", "Al", "Al", "Al", "Al", "Al", "Al", "Al", "Al", "Ga", "Ga", "Ga", "Al", "Al", "Al", "Ga", "Ga", "Ga", "O", "O", "O", "O", "O", "O", "O", "O", "O", "O", "O", "O", "O", "O", "O", "O", "O", "O", "O", "O", "O", "O", "O", "O", "O", "O", "O", "O", "O", "O", "O", "O", "O", "O", "O", "O", "Ga", "Ga", "Ga", "Ga", "Ga", "Ga", "Ga", "Ga", "Ga", "Ga", "Ga", "Ga", "Ga", "Ga", "Ga", "Ga", "Ga", "Ga", "Ga", "Ga", "Ga", "Ga", "Ga", "Ga"], "cell": [[14.598322, 0.0, 0.0], [0.0, 3.007, 0.0], [5.850944, 0.0, 28.108755]], "positions": [[3.110611, 0.0, 1.12701], [6.471198, 0.0, 5.740254], [9.903733, 0.0, 10.384545], [10.704559, 1.5035, 0.948926], [14.088671, 1.5035, 5.560557], [2.898969, 1.5035, 10.239967], [12.980753, 0.0, 0.971597], [1.791564, 0.0, 5.597119], [5.218694, -0.0, 10.226468], [5.665247, 1.5035, 1.205701], [9.12607, 1.5035, 5.852049], [12.579823, 1.5035, 10.512034], [8.246251, 0.0, 1.230756], [11.729264, 0.0, 5.828552], [15.147088, -0.0, 10.451437], [0.687718, 1.5035, 1.290299], [4.137631, 1.5035, 5.90983], [7.56589, 1.5035, 10.574193], [10.038691, 0.0, 3.349469], [13.458066, 0.0, 7.981797], [16.697675, -0.0, 12.69241], [2.541073, 1.5035, 3.410887], [5.954917, 1.5035, 8.051848], [9.427873, 1.5035, 12.702842], [4.876263, 0.0, 3.762064], [8.279817, 0.0, 8.388638], [11.788068, -0.0, 12.982524], [12.521644, 1.5035, 3.651503], [15.928882, 1.5035, 8.288845], [4.614645, 1.5035, 12.963654], [14.784394, 0.0, 3.604207], [3.599698, 0.0, 8.231203], [6.902216, -0.0, 12.883434], [7.224631, 1.5035, 3.63391], [10.656449, 1.5035, 8.254662], [14.230909, 1.5035, 12.94952], [4.978251, -0.0, -0.032201], [8.373174, 0.0, 4.656933], [11.809357, 0.0, 9.316974], [18.200127, 1.5035, 28.089235], [1.140443, 1.5035, 4.601708], [4.55862, 1.5035, 9.265089], [13.162492, 0.0, 4.61722], [1.979027, 0.0, 9.242975], [5.267021, -0.0, 13.918777], [5.548288, 1.5035, 4.692988], [8.957545, 1.5035, 9.313533], [12.500226, 1.5035, 13.890502], [14.532724, 0.0, 1.817026], [3.368509, 0.0, 6.427644], [6.776372, -0.0, 11.071557], [7.359656, 1.5035, 1.791342], [10.838348, 1.5035, 6.404691], [14.297416, 1.5035, 11.088826], [3.333241, 0.0, 2.914743], [6.72863, 0.0, 7.53031], [10.200656, 0.0, 12.172602], [10.918919, 1.5035, 2.7905], [14.333635, 1.5035, 7.407266], [2.996034, 1.5035, 12.118016], [13.454094, -0.0, 14.91769], [16.913151, 0.0, 19.675575], [5.70051, -0.0, 24.403521], [6.177088, 1.5035, 14.918919], [9.61399, 1.5035, 19.675575], [13.023446, 1.5035, 24.363352], [8.581094, -0.0, 14.954743], [11.990212, 0.0, 19.702737], [15.375025, 0.0, 24.447326], [15.899036, 1.5035, 14.98853], [4.691051, 1.5035, 19.702737], [8.059688, 1.5035, 24.40989], [3.843675, -0.0, 15.136703], [7.193705, 0.0, 19.903622], [10.600141, 0.0, 24.646395], [11.126371, 1.5035, 15.168109], [14.492866, 1.5035, 19.903622], [17.875607, 1.5035, 24.607878], [5.512103, -0.0, 17.395331], [8.912064, 0.0, 22.132174], [12.490048, 0.0, 26.789412], [12.811258, 1.5035, 17.407318], [16.211225, 1.5035, 22.132174], [19.5571, 1.5035, 26.853951], [15.294776, -0.0, 17.597265], [18.713879, 0.0, 22.333059], [7.413668, 0.0, 27.128712], [8.003627, 1.5035, 17.599598], [11.414718, 1.5035, 22.333059], [14.945216, 1.5035, 27.033782], [10.386038, -0.0, 17.618913], [13.79094, 0.0, 22.360221], [17.295628, 0.0, 27.080199], [17.692627, 1.5035, 17.615475], [6.491779, 1.5035, 22.360221], [9.724268, 1.5035, 27.024382], [15.219141, 0.0, 13.971744], [4.052839, 0.0, 18.665466], [7.432257, -0.0, 23.372467], [7.922307, 1.5035, 13.913878], [11.352, 1.5035, 18.665466], [14.754078, 1.5035, 23.369545], [8.653158, -0.0, 18.62648], [12.05293, 0.0, 23.37033], [15.570106, 0.0, 28.072876], [15.943346, 1.5035, 18.620693], [19.352091, 1.5035, 23.37033], [8.023929, 1.5035, 28.171245], [10.247496, -0.0, 15.745932], [13.635627, 0.0, 20.502989], [17.037454, 0.0, 25.233815], [17.57489, 1.5035, 15.746536], [6.336466, 1.5035, 20.502989], [9.701203, 1.5035, 25.176421], [13.647274, -0.0, 16.776915], [17.068463, 0.0, 21.532807], [5.814217, -0.0, 26.260809], [6.364315, 1.5035, 16.780964], [9.769302, 1.5035, 21.532807], [13.330205, 1.5035, 26.185589]]}}, "run_times": ["r²SCAN relaxation of a strained layer in the DFT code, 2 runs (20 atoms): 33 s each on 16 vCPUs (AMD EPYC, Intel Xeon).", "r²SCAN bands and permittivity of a strained layer in the DFT code, 2 runs (20 atoms): 44 to 75 s each on 16 vCPUs (AMD EPYC).", "r²SCAN, HSE06, dielectric-dependent hybrid and spin–orbit levels of a strained layer in the DFT code, 2 runs (20 atoms): 77 to 82 s each on 16 vCPUs (Intel Xeon).", "r²SCAN relaxation of the superlattice (120 atoms): 110 s on 16 vCPUs (Intel Xeon)."]}